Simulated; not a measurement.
{"formula": "GeSi2S6", "space_group": "C2/c", "property": "surface energy and band edges", "of": {"face": "(1 1 -1)", "termination": "S, with S at 0.20 Å and SiS at 0.67 Å beneath it as cut"}, "method": {"name": "r²SCAN on a slab, with HSE06 for the band edges that are marked so", "program": "dft", "known_error": "In our tests on ten faces, ionisation energies were on average 0.4 eV off in HSE06 and 0.8 in r²SCAN, and up to 1.1 and 1.7 too low (MgO), and seven faces' affinities 0.3 and 0.4 eV off on average, and up to 0.9 and 1.2; the surface energy is untested."}, "notes": ["The cut breaks 2.6 Si–S (2.16 Å) bonds per nm², for the two new faces together.", "The slab is bare and stoichiometric. A learned potential (PET-OMat) chose its cut and starting positions, from which r²SCAN relaxed it, with its middle held. A reconstruction may have been missed.", "The remaining notes are on the crystal's structure and ground state.", "The gap in r²SCAN is typically 20 to 30% too narrow, by our tests."], "caution": "Some of these results are doubtful; see the notes after them.", "values": {"surface_energy_J_per_m2": 0.11, "ionisation_energy_eV": 6.29, "electron_affinity_eV": 4.23, "ionisation_energy_hse06_eV": 6.73, "electron_affinity_hse06_eV": 3.96, "gap_at_face_eV": 2.06, "tensile_surface_stress_averaged_over_directions_N_per_m": -0.5, "outer_atoms_move_out_from_slab_middle_A": {"S": -0.18}}, "structure": {"cell": {"a": 12.438, "b": 12.749, "c": 5.824, "beta": 116.71}, "sites": [["Ge", "4e", 0, 0.2118, 0.25], ["Si", "8f", 0.2203, 0.4191, 0.3531], ["S", "8f", 0.0993, 0.1031, 0.5835], ["S", "8f", 0.1194, 0.2913, 0.1137], ["S", "8f", 0.1698, 0.4324, 0.6561]], "relaxed_in": "r²SCAN", "starting_structure": "a calculated one from the Alexandria database", "slab": {"atoms": 54, "thickness_A": 15.9, "surface_cell": {"a": 8.91, "b": 8.98, "gamma": 103.2}}}, "ground_state": {"method": "r²SCAN", "program": "dft", "energy_above_hull_meV_per_atom": 64, "magnetic_order": "none"}, "notes_on_the_results": {"notes": ["Relaxing forms new Si–S bonds of 2.16 Å in place of severed ones.", "It moves Si atoms by up to 1.4 Å, so the values are of a face that has rearranged, and may no longer end as it was cut.", "The surface energy isn't converged with thickness: a thinner slab gives 0.17 J/m².", "The face is weakly bound and r²SCAN lacks long-range dispersion forces, so its surface energy may be too low."]}, "run_times": {"this_property": ["The learned potential PET-OMat, first guess at the structure, which DFT may not use (18 atoms): 15 s on 4 vCPUs (Intel Xeon).", "The learned potential PET-OMat, screening and relaxations of candidate slabs, 3 runs (at most 128 atoms): from 92 s (1 face) to 7.5 min (15 faces) on 16 vCPUs, summing to 11 min.", "r²SCAN relaxation in a fixed cell, 5 runs (cell with vacuum): from 19 s (36 atoms, 4 k-points, 6 steps) to 1.9 min (90 atoms, 4 k-points, 16 steps) on 16 vCPUs (Intel Xeon), summing to 4.0 min.", "r²SCAN single point, 8 runs: from 9 s (36 atoms, 4 k-points, cell with vacuum) to 83 s (90 atoms, 12 k-points, cell with vacuum) on 16 vCPUs (Intel Xeon), summing to 3.7 min.", "r²SCAN single point, 2 runs (18 atoms): 15 s (36 k-points) and 17 s (45 k-points) on 4 vCPUs (Intel Xeon).", "r²SCAN single point with band energies, 2 runs (cell with vacuum): 68 s (54 atoms, 9 k-points, bands at 20 k-points) and 3.3 min (90 atoms, 12 k-points, bands at 17 k-points) on 16 vCPUs (Intel Xeon).", "r²SCAN single point with band energies, 2 runs (18 atoms, bands at 1 k-point): 10 s (18 k-points) and 13 s (24 k-points) on 4 vCPUs (Intel Xeon).", "HSE06 single point with band energies (18 atoms, 24 k-points, bands at 1 k-point): 23 s on 16 vCPUs (AMD EPYC).", "HSE06 single point (36 atoms, 4 k-points, cell with vacuum): 47 s on 16 vCPUs (Intel Xeon).", "Together these used 6.5 vCPU-hours.", "These runs were for 3 cuts of its faces together."]}}